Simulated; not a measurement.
{"material": "amorphous Sn₄₅Al₂₈In₂₇ oxide", "nominal_atomic_percent": {"Al": 10.28, "In": 9.91, "O": 63.3, "Sn": 16.51}, "how_its_cells_were_made": "The learned potential PET-MAD-S 1.6 cooled 6 melts of about 99 atoms (starting temperature 3700 to 4100 K) at 81 to 90 K/ps, with its pressure corrected to DFT's, to 45% of their starting temperature, and then to 300 K in a few ps. VASP, in r²SCAN+rVV10 without spin, then relaxed each glass's atoms and volume at 0 K. Springs kept the hot anions from pairing. So fast a quench leaves more disorder than a real glass has, and the composition may really crystallise or unmix.", "cell": "Number 1 of 6. One cell's values scatter about the glass's.", "atoms_in_the_cell": {"Al": 10, "In": 10, "O": 62, "Sn": 16}, "structure": {"method": "A learned potential's quench, last relaxed in r²SCAN+rVV10 by our DFT code.", "cubic_cell_side_angstrom": 10.719, "positions_angstrom": {"Al": [[9.53, 5.46, 0.3], [5.14, 1.41, 0.35], [6.82, 7.13, 10.63], [5.62, 1.2, 3.04], [1.98, 5.05, 4.95], [6.82, 2.17, 8.64], [3.74, 5.61, 7.84], [1.34, 2.11, 5.68], [10.58, 10.33, 10.21], [1.69, 5.57, 1.76]], "In": [[5.8, 8.92, 4.5], [8.58, 9.2, 2.39], [1.22, 8.04, 0.78], [0.61, 2.69, 10.63], [3.68, 10.6, 6.04], [2.94, 3.09, 2.66], [1.45, 8.11, 7.78], [6.76, 3.73, 1.63], [9.97, 3.92, 3.13], [9.25, 0.76, 7.79]], "O": [[6.13, 6.95, 4.97], [4.13, 4.64, 9.29], [6.43, 2.41, 10.37], [6.9, 8.05, 8.85], [8.7, 4.49, 1.54], [7.14, 8.53, 1.07], [8.44, 6.59, 10.17], [8.37, 2.74, 7.88], [1.96, 3.84, 1.0], [3.71, 5.27, 2.1], [1.99, 7.28, 2.57], [5.26, 10.34, 10.28], [5.03, 7.55, 10.52], [0.03, 6.26, 1.25], [1.21, 4.69, 3.33], [1.64, 3.27, 8.75], [8.55, 10.66, 5.93], [6.01, 4.35, 3.77], [6.18, 5.5, 0.59], [8.17, 7.32, 6.76], [9.54, 0.15, 3.41], [5.6, 9.63, 6.45], [1.29, 9.36, 9.55], [1.14, 3.86, 6.04], [4.84, 2.54, 1.81], [1.44, 0.62, 0.61], [6.9, 10.37, 3.55], [10.32, 8.44, 6.69], [4.8, 1.44, 4.58], [5.33, 2.25, 7.65], [2.82, 1.67, 6.64], [3.63, 1.66, 10.02], [7.05, 2.48, 5.55], [3.93, 4.23, 6.81], [4.97, 0.18, 1.8], [9.68, 5.24, 7.02], [10.24, 4.36, 9.84], [9.53, 2.65, 4.81], [5.17, 7.71, 2.75], [10.35, 1.2, 9.53], [8.84, 5.2, 4.53], [4.66, 7.04, 7.7], [2.31, 6.35, 0.09], [9.26, 8.31, 4.18], [0.92, 6.62, 5.16], [3.07, 9.2, 0.85], [0.04, 6.93, 8.88], [3.47, 3.95, 4.44], [6.64, 4.71, 6.72], [3.72, 9.98, 8.25], [7.2, 0.44, 8.48], [9.38, 9.63, 9.09], [3.82, 9.49, 4.23], [3.33, 6.42, 4.88], [0.28, 0.78, 6.3], [1.68, 1.73, 3.88], [10.43, 2.25, 1.85], [1.02, 9.69, 3.76], [2.12, 9.09, 6.14], [10.31, 9.55, 1.12], [7.21, 1.99, 2.76], [2.09, 6.09, 7.68]], "Sn": [[8.11, 1.22, 4.4], [3.51, 2.78, 8.27], [10.32, 9.88, 5.24], [4.19, 5.74, 0.21], [0.63, 0.6, 2.51], [0.55, 4.89, 8.18], [8.43, 3.87, 6.15], [4.83, 5.92, 3.66], [5.81, 9.75, 8.42], [9.69, 6.76, 5.43], [9.01, 7.8, 8.56], [5.17, 3.24, 5.49], [2.95, 10.46, 10.05], [2.29, 8.13, 4.33], [5.05, 9.0, 1.23], [6.35, 6.65, 6.89]]}}, "density": {"method": "The volume that VASP's r²SCAN+rVV10 gave after the learned potential's quench.", "known_error": "It was 4% from the measured density (root mean square) in 45 oxide glasses and dense films.", "g_per_cm3": 5.81}, "thermal_conductivity": {"method": "Calculated by the harmonic theory of Allen and Feldman, in r²SCAN+rVV10 without spin, by our plane-wave PAW DFT code. That relaxed the cell's atoms again at its volume, to 0.003 eV/Å, and found its force constants by perturbation theory, at 500 eV and Γ. They were interpolated to 4×4×4 wavevectors, with the long-ranged forces of the Born charges. A mode's diffusivity sums its couplings to the others by the heat flux, and we gave that sum's delta function a Gaussian's standard deviation of 1.2 meV, which is four spacings of the lower half of the modes. The modes have Bose–Einstein statistics, and the structure is frozen at every temperature. Anharmonicity, the long free paths of sound waves, any electrons' heat and a film's interfaces are left out.", "known_error": "It usually reads low, and it failed its check on films. For about 55 bulk oxide glasses at room temperature, it gave a median 0.8 of the measured value, and 0.65 to 1.1 for eight in ten. About a quarter of those were measured as diffusivities, which we multiplied by our own heat capacities. For 19 oxide and nitride films the median was 0.8 too, but that range was 0.5 to 1.6, and it predicted the changes between one laboratory's films no better than assuming none. In–Zn and In–Ga–Zn oxides read 0.45 to 0.75, and no oxide of Hf or Zr could be checked. Other temperatures are nearly unchecked, and the cold values can be much lower still, as Si₃N₄'s was at 100 K.", "at_300_k_w_per_m_k": 0.777, "along_x_y_and_z_at_300_k_w_per_m_k": [0.776, 0.792, 0.763], "by_temperature_w_per_m_k": {"100 K": 0.399, "150 K": 0.545, "200 K": 0.649, "250 K": 0.724, "300 K": 0.777, "400 K": 0.844, "500 K": 0.882, "600 K": 0.904}}, "dielectric_response": {"method": "Perturbation theory in r²SCAN+rVV10 by our DFT code, on a shifted 2×2×2 mesh, with the ions' part from the harmonic modes at Γ. One soft mode can dominate that part in a cell.", "known_error": "These weren't themselves checked against measurements. In 356 oxide cells both constants were a median 2% above those of a method in VASP, whose static constant erred by about 25% against measured oxides. That one was 1.6 to 1.8 times too high for five of nine films with much La or Zr, and only 0.4 to 0.6 of the four highest measured constants, those of Nb₂O₅, SrTa₂O₆, LaLuO₃ and a bismuth borate.", "electronic_dielectric_constant": 3.88, "static_dielectric_constant": 13.4, "mean_born_charges_e": {"Al": 2.86, "In": 3.31, "O": -2.03, "Sn": 3.99}}, "run_times": ["r²SCAN+rVV10 relaxation, perturbation theory with a field and Allen–Feldman sums in our DFT code (98 atoms): 518 s on 16 vCPUs (AMD EPYC)."]}